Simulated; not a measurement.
{"formula": "Ge4TeSe3", "space_group": "R3m", "property": "point defect", "of": {"defect": "interstitial H"}, "method": {"name": "r²SCAN+rVV10 supercell at one k-point, searched from several starting structures in PBEsol, corrected for its size, and set against HSE06's band edges, with the energies of the states that are stable or nearly so from a larger supercell of 96 atoms", "program": "VASP 6.6.1, with our DFT code for the band edges and the permittivity, and pydefect 0.10.1 for the correction", "known_error": "Hydrogen's levels were 0.07 eV from measured ones on average in eight semiconductors; formation energies were 0.5 eV off for Schottky and Frenkel pairs, nearly all in halides, and a like calculation of neutral oxygen vacancies was 0.8 eV off; those tests had no larger supercell."}, "notes": ["H₂ is taken as no richer than at 1000 K and 1 bar, and all else is at 0 K.", "The remaining notes are on the crystal's structure and ground state.", "The ground state's two gaps alone don't show whether spin–orbit coupling has inverted the bands.", "With spin–orbit coupling a gap in r²SCAN+rVV10 is usually too narrow, unless the bands are inverted, so it needn't be nearer the real one than the gap without."], "caution": "Some of these results are doubtful; see the notes after them.", "structure": {"cell": {"a": 7.955, "c": 10.702}, "sites": [["Ge", "3a", 0, 0, 0], ["Ge", "9b", 0.1599, 0.8401, 0.3338], ["Te", "3a", 0, 0, 0.5296], ["Se", "9b", 0.1672, 0.8328, 0.8763]], "relaxed_in": "r²SCAN+rVV10", "starting_structure": "an ordered model of a disordered alloy, made by putting other elements into a structure from the Materials Project or the Crystallography Open Database and relaxing it with the learned potential PET-OMat"}, "values": {"host_band_gap_eV": 0.36, "stable_charges": [1, -1], "further_charges_may_be_stable": true, "transition_levels": [{"charges": "+1/-1", "above_valence_band_eV": 0.09, "below_conduction_band_eV": 0.28}], "formation_energy_with_fermi_level_at_valence_band_top_eV": {"+1": 1.48, "-1": 1.66}, "formation_energy_with_fermi_level_in_mid_gap_eV": 1.48, "growth_for_these_energies": {"favours_the_defect": "most", "chemical_potentials_from_elements_at_0_K_eV": {"H": -0.71}, "in_equilibrium_with": ["H₂ gas at 1000 K and 1 bar"]}}, "ground_state": {"method": "r²SCAN+rVV10", "program": "our DFT code", "energy_above_hull_meV_per_atom": 65, "magnetic_order": "none"}, "notes_on_the_results": {"notes": ["Charges from +1 to −1 were calculated, in a supercell of 48 atoms whose images lie 9.9 Å apart. There, at one mean-value k-point, away from Γ, VASP relaxed 33 defect structures with PBEsol, and then, with r²SCAN+rVV10, the best at each charge that the defect held. A relaxation stops, often at its first step in the second functional, once it is predicted to gain under 4 meV more in the first or 8 meV in the second, and that gain is counted. One that runs out of steps may have up to 50 meV left. The size correction (after Kumagai and Oba) uses a static permittivity of 30 to 68 by axis, from our DFT code's perturbation theory with r²SCAN. That functional gives this crystal a direct gap of only 0.25 eV, so the permittivity is a rough one, from a coarse k-mesh that avoids the points of high symmetry.", "Aligned by the mean electrostatic potential, HSE06's valence-band top lies 0.03 eV below r²SCAN+rVV10's, and its conduction-band bottom 0.11 eV above r²SCAN+rVV10's, whose gap is 0.22 eV with the supercell's settings. These values leave out spin–orbit coupling, which narrows the ground state's gap by 0.11 eV. Unless it is said below, a deep level stays put while those edges move, so its depth changes by that edge's shift.", "With r²SCAN+rVV10, VASP also relaxed the states that are stable or nearly so in a larger supercell, of 96 atoms whose images lie 14.1 Å apart, and corrected them likewise. That changed their energies by +0.26 eV at +1, +0.28 eV at 0 and +0.31 eV at −1. The results include those changes, while the structures and any other state's energy are the first cell's. Counting from the valence-band top, the first cell alone gave (+1/−1) at 0.06 eV. A still larger cell might move the formation energy by up to as much again, either way.", "The level (+1/−1) takes more than one electron at once, but there the charge 0 lies 0.08 eV higher by a hydrogen-like estimate, so near that a negative U isn't shown.", "At a charge of +1, it has 1 Ge at 1.56 Å. At a charge of −1, it has 2 Ge at 1.79 Å.", "At a charge of −1 at least one starting structure didn't settle, or rearranged the whole cell, and is left out.", "The level (+1/−1) lies so near the valence-band top that the charge +1 may not be stable. Only its likeliest places were calculated, so a lower one may have been missed. Only the nearest neighbours are listed, so longer bonds may be left out.", "The remaining notes are on the crystal's structure and ground state.", "In r²SCAN+rVV10, a gap as narrow as this crystal's is often half the real one, or less."]}, "run_times": {"this_property": ["Our DFT code, r²SCAN single point, 2 runs (8 atoms): 5 s (54 k-points) and 8 s (200 k-points) on 4 vCPUs (AMD EPYC).", "Our DFT code, r²SCAN single point with band energies, 5 runs (8 atoms): from 7 s (112 k-points, bands at 27 k-points) to 14 s (112 k-points, bands at 101 k-points) on 4 vCPUs (AMD EPYC), summing to 44 s.", "Our DFT code, HSE06 single point with band energies, 3 runs (8 atoms, 108 k-points, bands at 3 k-points): 64 to 75 s each on 16 vCPUs (AMD EPYC), summing to 3.5 min.", "Our DFT code, r²SCAN DFPT permittivity and Born charges with their ground state (8 atoms, 50 k-points): 2.8 min on 4 vCPUs (AMD EPYC).", "Our DFT code, r²SCAN DFPT Γ-point phonons with their ground state (8 atoms, 50 k-points): 23 s on 16 vCPUs (AMD EPYC).", "pydefect, finite-size charge corrections, 35 runs: 2 to 3 s each on 4 vCPUs, summing to 72 s.", "Its runs, timed or not, include those on the perfect crystal, and any on an element, but not those behind its hull of competing phases."]}}